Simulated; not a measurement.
{"material": "amorphous Al₆₀Ti₄₀ oxide", "nominal_atomic_percent": {"Al": 22.22, "O": 62.96, "Ti": 14.81}, "how_its_cells_were_made": "The learned potential PET-MAD-S 1.6 cooled 6 melts of about 99 atoms (starting temperature 3000 to 3500 K) at 65 to 77 K/ps, with its pressure corrected to DFT's, to 45% of their starting temperature, and then to 300 K in a few ps. VASP, in r²SCAN+rVV10 without spin, then relaxed each glass's atoms and volume at 0 K. Springs kept the hot anions from pairing. So fast a quench leaves more disorder than a real glass has, and the composition may really crystallise or unmix.", "cell": "Number 1 of 6. One cell's values scatter about the glass's.", "atoms_in_the_cell": {"Al": 22, "O": 63, "Ti": 15}, "structure": {"method": "A learned potential's quench, last relaxed in r²SCAN+rVV10 by our DFT code.", "cubic_cell_side_angstrom": 10.336, "positions_angstrom": {"Al": [[2.19, 8.56, 9.14], [8.77, 0.68, 2.11], [6.19, 5.86, 6.66], [10.14, 7.91, 7.19], [3.42, 1.92, 3.1], [5.57, 3.86, 4.27], [4.97, 8.64, 0.02], [9.87, 9.81, 9.57], [0.31, 3.35, 3.22], [4.67, 4.19, 1.42], [8.69, 8.61, 4.36], [3.79, 9.3, 2.6], [1.42, 1.09, 1.54], [1.27, 8.38, 4.56], [3.6, 6.83, 5.53], [2.98, 6.84, 2.26], [7.54, 7.75, 8.64], [5.61, 9.14, 6.52], [4.6, 1.63, 5.65], [3.94, 0.7, 8.45], [6.37, 0.14, 3.66], [7.68, 3.28, 2.33]], "O": [[1.26, 8.9, 7.67], [6.24, 7.54, 9.86], [2.62, 5.41, 6.01], [7.09, 4.21, 7.29], [2.25, 8.4, 3.06], [5.57, 10.1, 0.81], [4.7, 0.91, 3.95], [2.82, 8.45, 5.6], [9.89, 0.81, 8.37], [8.73, 1.52, 5.78], [4.42, 0.14, 6.79], [6.13, 2.55, 5.36], [9.31, 4.48, 6.25], [3.9, 8.07, 1.27], [0.5, 4.87, 10.2], [0.97, 3.79, 4.83], [6.76, 9.16, 7.81], [3.11, 4.03, 9.39], [5.36, 8.92, 3.41], [5.59, 4.63, 10.28], [9.32, 7.57, 1.19], [5.18, 7.48, 6.12], [0.57, 7.09, 5.65], [3.33, 5.27, 1.46], [0.92, 10.03, 5.18], [1.37, 3.54, 7.32], [2.24, 0.99, 8.01], [4.27, 2.48, 1.55], [7.99, 3.73, 4.08], [1.04, 9.23, 10.32], [10.28, 6.15, 7.78], [5.84, 5.4, 5.0], [8.16, 4.81, 1.39], [8.24, 6.07, 9.56], [10.16, 8.15, 3.56], [8.7, 0.37, 0.27], [4.87, 5.45, 7.77], [0.14, 10.33, 2.08], [5.97, 4.0, 2.58], [1.41, 6.8, 1.33], [2.96, 0.4, 2.07], [6.92, 1.46, 2.43], [4.12, 2.87, 6.99], [7.21, 2.57, 0.3], [4.92, 1.83, 9.35], [3.9, 6.6, 3.79], [6.16, 6.6, 2.01], [3.85, 3.36, 4.24], [9.34, 3.31, 8.76], [7.49, 7.38, 4.37], [8.08, 9.89, 3.32], [7.32, 1.35, 8.02], [6.67, 10.14, 5.47], [3.8, 9.38, 9.17], [0.09, 4.98, 2.66], [9.07, 8.96, 6.1], [2.56, 6.87, 9.18], [1.14, 1.89, 10.32], [7.65, 6.64, 7.26], [9.33, 2.4, 2.38], [1.71, 2.41, 2.69], [9.17, 8.5, 8.67], [2.7, 1.51, 5.42]], "Ti": [[0.67, 5.33, 6.23], [7.93, 3.17, 5.74], [4.66, 3.88, 8.5], [2.17, 10.12, 6.34], [5.9, 7.06, 3.73], [2.5, 3.35, 5.8], [0.87, 2.2, 8.61], [8.33, 1.88, 9.36], [9.84, 5.7, 1.17], [8.69, 5.02, 8.01], [0.44, 8.4, 1.79], [5.68, 1.52, 0.74], [6.84, 5.87, 0.49], [8.07, 0.14, 6.75], [2.2, 5.45, 10.19]]}}, "density": {"method": "The volume that VASP's r²SCAN+rVV10 gave after the learned potential's quench.", "known_error": "It was 4% from the measured density (root mean square) in 45 oxide glasses and dense films.", "g_per_cm3": 3.49}, "thermal_conductivity": {"method": "Calculated by the harmonic theory of Allen and Feldman, in r²SCAN+rVV10 without spin, by our plane-wave PAW DFT code. That relaxed the cell's atoms again at its volume, to 0.003 eV/Å, and found its force constants by perturbation theory, at 500 eV and Γ. They were interpolated to 4×4×4 wavevectors, with the long-ranged forces of the Born charges. A mode's diffusivity sums its couplings to the others by the heat flux, and we gave that sum's delta function a Gaussian's standard deviation of 1.4 meV, which is four spacings of the lower half of the modes. The modes have Bose–Einstein statistics, and the structure is frozen at every temperature. Anharmonicity, the long free paths of sound waves, any electrons' heat and a film's interfaces are left out.", "known_error": "It usually reads low, and it failed its check on films. For about 55 bulk oxide glasses at room temperature, it gave a median 0.8 of the measured value, and 0.65 to 1.1 for eight in ten. About a quarter of those were measured as diffusivities, which we multiplied by our own heat capacities. For 19 oxide and nitride films the median was 0.8 too, but that range was 0.5 to 1.6, and it predicted the changes between one laboratory's films no better than assuming none. In–Zn and In–Ga–Zn oxides read 0.45 to 0.75, and no oxide of Hf or Zr could be checked. Other temperatures are nearly unchecked, and the cold values can be much lower still, as Si₃N₄'s was at 100 K.", "at_300_k_w_per_m_k": 1.28, "along_x_y_and_z_at_300_k_w_per_m_k": [1.31, 1.34, 1.21], "by_temperature_w_per_m_k": {"100 K": 0.523, "150 K": 0.802, "200 K": 1.01, "250 K": 1.17, "300 K": 1.28, "400 K": 1.43, "500 K": 1.52, "600 K": 1.57}}, "dielectric_response": {"method": "Perturbation theory in r²SCAN+rVV10 by our DFT code, on a shifted 2×2×2 mesh, with the ions' part from the harmonic modes at Γ. One soft mode can dominate that part in a cell.", "known_error": "These weren't themselves checked against measurements. In 356 oxide cells both constants were a median 2% above those of a method in VASP, whose static constant erred by about 25% against measured oxides. That one was 1.6 to 1.8 times too high for five of nine films with much La or Zr, and only 0.4 to 0.6 of the four highest measured constants, those of Nb₂O₅, SrTa₂O₆, LaLuO₃ and a bismuth borate.", "electronic_dielectric_constant": 3.86, "static_dielectric_constant": 16.8, "mean_born_charges_e": {"Al": 3.06, "O": -2.15, "Ti": 4.56}}, "run_times": ["r²SCAN+rVV10 relaxation, perturbation theory with a field and Allen–Feldman sums in our DFT code (100 atoms): 373 s on 16 vCPUs (AMD EPYC)."]}